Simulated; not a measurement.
{"formula": "Ba4Bi3F17", "space_group": "P1", "property": "surface energy and band edges", "of": {"face": "(0 1 0)", "terminations": ["F, with Bi at 0.25 Å beneath it as cut", "half a plane of F, with Ba at 0.29 Å beneath it as cut"]}, "method": {"name": "r²SCAN on a slab", "program": "dft"}, "notes": ["The cut parts a slightly buckled plane of atoms, and a face that ends in the whole plane can have very different values.", "The cut breaks 12.8 Ba–F (2.65 to 3.11 Å) and 9.3 Bi–F (2.28 to 2.49 Å) bonds per nm², for the two new faces together.", "The slab's two sides differ, so its energy and stress are their means, and any pair of numbers is in the order of the terminations.", "The slab is bare and stoichiometric. A learned potential (PET-OMat) chose its cut.", "The values leave out spin–orbit coupling.", "The remaining notes are on the crystal's structure and ground state.", "Without spin–orbit coupling, the gap in r²SCAN of a compound of Pb, Bi or Po can be far wider than the real one, as it is in PbTe and Bi₂Te₃.", "With spin–orbit coupling a gap in r²SCAN is usually too narrow, so it needn't be nearer the real one than the gap without."], "caution": "Some of these results are doubtful; see the notes after them.", "structure": {"cell": {"a": 9.43, "b": 9.477, "c": 9.53, "alpha": 72.69, "beta": 72.76, "gamma": 72.93}, "sites": [["Ba", "1a", 0, 0, 0], ["Ba", "1a", 0.0394, 0.6259, 0.791], ["Ba", "1a", 0.1968, 0.9508, 0.3683], ["Ba", "1a", 0.2467, 0.5773, 0.1722], ["Ba", "1a", 0.3677, 0.2018, 0.9396], ["Ba", "1a", 0.4191, 0.8372, 0.7455], ["Ba", "1a", 0.5709, 0.1577, 0.3276], ["Ba", "1a", 0.6165, 0.7824, 0.1115], ["Bi", "1a", 0.1219, 0.2722, 0.5979], ["Bi", "1a", 0.4618, 0.5055, 0.5209], ["Bi", "1a", 0.6911, 0.425, 0.8978], ["Bi", "1a", 0.7808, 0.0663, 0.671], ["Bi", "1a", 0.8422, 0.7349, 0.4421], ["Bi", "1a", 0.9254, 0.3511, 0.2187], ["F", "1a", 0.0396, 0.0467, 0.6725], ["F", "1a", 0.0479, 0.8139, 0.2694], ["F", "1a", 0.0506, 0.5437, 0.5105], ["F", "1a", 0.0977, 0.1521, 0.1317], ["F", "1a", 0.1226, 0.2832, 0.3431], ["F", "1a", 0.1315, 0.4352, 0.0371], ["F", "1a", 0.171, 0.7472, 0.9208], ["F", "1a", 0.2314, 0.1038, 0.7955], ["F", "1a", 0.2624, 0.4039, 0.7012], ["F", "1a", 0.288, 0.7154, 0.6022], ["F", "1a", 0.3127, 0.8894, 0.0546], ["F", "1a", 0.3294, 0.0623, 0.5109], ["F", "1a", 0.3506, 0.3845, 0.413], ["F", "1a", 0.3827, 0.6791, 0.3189], ["F", "1a", 0.4477, 0.0321, 0.1936], ["F", "1a", 0.4831, 0.346, 0.0776], ["F", "1a", 0.5055, 0.4837, 0.7663], ["F", "1a", 0.5211, 0.6265, 0.9786], ["F", "1a", 0.5655, 0.2349, 0.6089], ["F", "1a", 0.573, 0.9713, 0.8394], ["F", "1a", 0.6019, 0.6942, 0.4552], ["F", "1a", 0.6511, 0.4371, 0.3142], ["F", "1a", 0.6645, 0.9348, 0.5453], ["F", "1a", 0.7065, 0.174, 0.8752], ["F", "1a", 0.7568, 0.6334, 0.7144], ["F", "1a", 0.7626, 0.9102, 0.233], ["F", "1a", 0.7983, 0.244, 0.1051], ["F", "1a", 0.8152, 0.535, 0.0157], ["F", "1a", 0.8529, 0.8692, 0.8865], ["F", "1a", 0.8638, 0.3084, 0.5902], ["F", "1a", 0.8667, 0.1338, 0.3947], ["F", "1a", 0.914, 0.5937, 0.2555], ["F", "1a", 0.9549, 0.8435, 0.5646], ["F", "1a", 0.9722, 0.3331, 0.8182]], "relaxed_in": "r²SCAN", "starting_structure": "a calculated one from the Materials Project", "slab": {"atoms": 144, "thickness_A": 26.4, "surface_cell": {"a": 9.43, "b": 9.53, "gamma": 107.2}}}, "values": {"mean_surface_energy_J_per_m2": null, "ionisation_energy_eV": null, "electron_affinity_eV": null}, "ground_state": {"method": "r²SCAN", "program": "dft", "energy_above_hull_meV_per_atom": 0, "magnetic_order": "none"}, "notes_on_the_results": {"notes": ["As cut, the slab has an electric field inside, from a polar cut or from charge that passes between its sides, and it wasn't relaxed. Another termination of this face needn't have one. Such a field tilts a slab's levels, and makes its energy depend on its thickness. So its figures are unreliable, and none is given as a value.", "The remaining notes are on the crystal's structure and ground state.", "The ground state's band edges weren't searched for again with spin–orbit coupling, so its gap with that may be too wide."], "on_the_method": {"known_error": "None applies, since it gives no value."}}, "run_times": {"this_property": ["The learned potential PET-OMat, first guess at the structure, which DFT may not use (48 atoms): 12 s on 4 vCPUs (AMD EPYC).", "The learned potential PET-OMat, screening and relaxations of candidate slabs, 8 runs: from 11 s (at most 128 atoms) to 7.2 min (at most 200 atoms, 6 faces) on 16 vCPUs, summing to 25 min.", "r²SCAN single point, 22 runs: from 16 s (48 atoms, 3×3×3 k-mesh) to 20 min (144 atoms, 36 k-points, cell with vacuum) on 16 vCPUs, summing to 93 min.", "r²SCAN single point, 2 runs (240 atoms, 16 k-points, cell with vacuum): 15 to 22 min each on 32 vCPUs (Intel Xeon).", "r²SCAN single point with band energies, 2 runs (48 atoms, bands at 1 k-point): 15 s (8 k-points) and 24 s (12 k-points) on 16 vCPUs (Intel Xeon).", "HSE06 single point with band energies (48 atoms, 8 k-points, bands at 1 k-point): 40 s on 32 vCPUs (Intel Xeon).", "Together these used 51 vCPU-hours.", "These runs were for 10 cuts of its faces together."]}}